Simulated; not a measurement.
{"formula": "ScPtIn5", "space_group": "P4/mmm", "property": "relaxed structure and formation energy", "method": {"name": "r²SCAN", "program": "dft", "known_error": "On alloys and other crystals with few anions or none in our tests, it missed measured formation enthalpies by 0.05 eV per atom and volumes by 1.5% on average. Its competing phases and elements may have used any of our builds. Put on one zero, their energies agreed within 0.13 meV per atom in nine of ten, but about one magnetic run in fifty ended in another state."}, "notes": ["A learned potential took the relaxation's first steps, and DFT finished it. No distortion of lower symmetry was looked for, except any that an order of spins or orbitals brings, so the crystal may be unstable against one.", "The values with spin–orbit coupling rest on a further run, with no atom moved. All the others leave it out.", "The hull is built from a list of measured and predicted phases of these elements, in the same method. Most of those were relaxed by a learned potential and then loosely by DFT, which in a few left the potential's cell as it was.", "In our tests the cohesive energies of 22 transition metals missed by 0.4 eV per atom on average, and a compound carries its elements' errors in proportion.", "The states at the Fermi level are averaged over about 0.1 eV.", "A label such as In1 counts that element's sites, in the structure's order.", "The formation energy is relative to hcp Sc (ferromagnetic in r²SCAN, unlike the real metal; the moments lower that metal by about 40 meV per Sc atom), fcc Pt and tetragonal In.", "Our list of phases has no other structure of this formula, so none was compared."], "structure": {"cell": {"a": 4.633, "c": 7.291}, "sites": [["Sc", "1a", 0, 0, 0], ["Pt", "1b", 0, 0, 0.5], ["In", "1c", 0.5, 0.5, 0], ["In", "4i", 0, 0.5, 0.2901]], "relaxed_in": "r²SCAN", "before_relaxation": {"source": "a calculated one from the Alexandria database", "space_group": "P4/mmm", "cell": {"a": 4.689, "c": 7.319}, "sites": [["Sc", "1a", 0, 0, 0], ["Pt", "1b", 0, 0, 0.5], ["In", "1c", 0.5, 0.5, 0], ["In", "4i", 0, 0.5, 0.2886]]}}, "values": {"formation_energy_eV_per_atom": -0.458, "energy_above_hull_meV_per_atom": 29, "cohesive_energy_eV_per_atom": 3.56, "band_gap_eV": 0.0, "states_at_fermi_level_per_eV_per_atom": 0.4, "unenhanced_sommerfeld_coefficient_mJ_per_K2_per_mol_of_atoms": 0.93, "density_g_per_cm3": 8.64, "volume_Å3_per_atom": 22.36, "magnetic_order": "none", "formation_energy_with_spin_orbit_eV_per_atom": -0.453, "band_gap_with_spin_orbit_eV": 0.0, "states_at_fermi_level_with_spin_orbit_per_eV_per_atom": 0.4, "dimensions_of_bonding": 3, "is_polar": false, "nearest_neighbours_Å": {"Pt–In": 2.78, "In–In": 3.06, "Sc–In": 3.14}, "neighbours": {"Sc": "12 In (8 at 3.14 and 4 at 3.28 Å)", "Pt": "8 In at 2.78 Å [cube]", "In1": "8 In at 3.14 Å and 4 Sc at 3.28 Å [cuboctahedron]", "In2": "2 Pt at 2.78 Å (113° apart), 7 In (1 at 3.06, 2 at 3.14 and 4 at 3.28 Å) and 2 Sc at 3.14 Å"}, "shortest_distances_of_other_pairs_Å": {"Sc–Pt": 3.65}, "lowest_mixture_of_other_formulas": [{"formula": "ScIn3", "space_group": "Pm-3m", "share_of_atoms": 0.571, "formation_energy_eV_per_atom": -0.396, "structure_is_from": "the Materials Project"}, {"formula": "PtIn2", "space_group": "Fm-3m", "share_of_atoms": 0.429, "formation_energy_eV_per_atom": -0.608, "structure_is_from": "the Materials Project"}], "energy_above_that_mixture_meV_per_atom": 29}, "notes_on_the_results": {"notes": ["No lower state came from starting with parallel or opposed spins."]}, "run_times": {"relaxation_and_ground_state": ["The learned potential PET-MAD, first guess at the structure, which DFT may not use (7 atoms): 11 s on 4 vCPUs (Intel Xeon).", "r²SCAN single point, 10 runs: from 5 s (7 atoms, 192 k-points, light settings) to 30 s (14 atoms, 96 k-points, spin-polarised, light settings) on 4 vCPUs (AMD EPYC), summing to 2.3 min.", "r²SCAN relaxation (7 atoms, 256 k-points, 5 steps): 14 s on 4 vCPUs (AMD EPYC).", "r²SCAN single point with band energies (7 atoms, 294 k-points, bands at 157 k-points): 14 s on 4 vCPUs (AMD EPYC).", "r²SCAN single point with density of states (7 atoms, 128 k-points, 1,024-point k-mesh for the density of states): 14 s on 4 vCPUs (AMD EPYC).", "r²SCAN+SOC single point with density of states (7 atoms, 128 k-points, 1,024-point k-mesh for the density of states): 16 s on 16 vCPUs (AMD EPYC).", "Together these used 17 vCPU-minutes."]}}